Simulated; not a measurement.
{"step": "Al(CH3)3* → Al(CH3)2* + CH3*", "covered_by": "Cl*, 8 in the cell, or 5.5 a nm²", "face": "θ-CuAl₂(001)", "about": "Part of a network of reactions for the thermal atomic layer deposition of CuAl2 on itself. The slab was cut from the crystal at rev-vdW-DF2's lattice (a = 6.044, c = 4.870 Å), and is 7.1 Å thick, with its lowest 55% of atoms held and Al outermost. In rev-vdW-DF2 it had the lowest surface energy of 29 endings of 9 low-index faces that aren't polar, each in its smallest cell, at chemical potentials midway between those of the film's equilibria with its two neighbouring solids. In rev-vdW-DF2's tests of this slab with Cl, CO and an adatom, a finer k-mesh than the energies' moved an energy of adsorption by up to 0.07 eV (5.8%), a wider cell (where the site was the same) by 0.02 eV (1.8%), and more held layers by 0.10 eV (8.0%), where the percentages are of those energies' mean size. The film is taken to be this form of the crystal, though it may grow in another, or be amorphous.", "method": "Plane-wave PAW DFT in our DFT code. rev-vdW-DF2 made the structures and vibrations, from starts that learned potentials proposed, and r²SCAN+rVV10, optB88-vdW and RPBE are single points on those structures. optB88-vdW is close kin to rev-vdW-DF2, so their agreement shows little. RPBE has no dispersion, so it binds large fragments too weakly, to the slab and to each other. A star marks what is adsorbed. Energies are electronic, with no zero-point energy unless they say so. PET-MAD ran with D3 dispersion. The slab is Al64Cu24, with its lowest 48 atoms held, in a cell of 1.46 nm² by 25 Å, with a dipole correction. Its k-mesh is 3×3 for structures and 3×3 for energies, which are extrapolated from a Gaussian smearing of 0.2 eV. Each energy had a search for lower electronic states. rev-vdW-DF2's also tested for a magnet, and the other methods have spin only where it found one. In a bond or a structure the slab's atoms are marked (s) and the layer's (l), and z is from the slab's highest atom under the layer alone. Atoms count as bonded within 1.22 times the sum of their covalent radii plus 0.1 Å, and hollows of different stacking aren't told apart. Wavenumbers are with the slab held still, so by the reduced mass the stretch of a bond to one of its atoms is too low, by up to about half where that atom is much the lighter. The layer is held still too, so the stretch of a heavy atom's bond to one of its light atoms can be several times too low. The layer's copies are spectators, and whatever the equation names is added to them. Every structure has that same count, which stay whole on the slab but are arranged anew, and its energy is taken against the layer alone, as its own search arranged it, which needn't be the lowest way. What is added can squeeze the spectators into the rest of a small cell, which can cost more than on a wide face at this coverage. Only a metal atom that is added, bare or in a complex, may bond to spectators, and not if one of its ligands is their like. Any other bond to one counts as another species, and so as another step. Whether such a layer would form, or last at a process's temperature, isn't tested here. Each reactant and product is at its lowest found, in a cell of its own with the whole layer. But Al(CH3)3* was sought by landing the free molecule, so a lower form may lie behind a barrier. A path may pass through such a form, and the values still count from the given one.", "the_layer_alone_in_rev-vdW-DF2": {"copies_by_their_bonds": {"Cl to 2 Al": 4, "Cl to 1 Al": 4}}, "search": "The learned potential PET-MAD began 18 scans and 40 guesses with the bonds half made, tried tops in 64 further arrangements of the spectators, and refined the lowest. DFT tried 3 of its lowest paths, and a lower one may exist. Moves between sites, of the spectators too, are taken to be faster than the step.", "known_errors": ["Against 15 barriers of small molecules on Ru, Rh, Ir and NiAl, derived from measurements (three are those of functionals that match molecular beams, one of them RPBE), the mean absolute error was 0.41 eV (46% of the mean size) in rev-vdW-DF2, 0.50 (55%) in r²SCAN+rVV10, 0.35 (39%) in optB88-vdW and 0.16 (18%) in RPBE. On average rev-vdW-DF2 put the 7 from the gas 0.56 eV (77%) too low, the 5 splittings on the surface 0.29 eV (31%) too low and the 3 recombinations 0.28 eV (22%) too high. In rev-vdW-DF2, 29 differences between them of over 0.2 eV (0.87 on average) were 58% off, and 86% had the right sign. So rev-vdW-DF2 missed our pass mark (0.2 eV and 25%, with differences under 50% off and 85% right in sign). RPBE met it. Trends between faces are barely tested. No measured case had a halogen, a precursor or a large ligand, or was on Mo or a silicide.", "In all 26 whole reactions that were checked against tabulated enthalpies (of metal halides, carbonyls and RuO₄), all four methods put the way from the gaseous precursor to the film too far uphill, by a mean 1.6 to 1.9 eV a molecule (47% to 57% of the mean size). Their spread doesn't show this error, and how it's shared among the steps is unknown.", "That check is of clean faces. Among spectators only two values were checked, water's binding among O on Ru and CO's barrier to burning among O on Rh (with 0.44 of a layer, against the measured 0.5), and the mean absolute error was 0.18 eV (20% of the mean size) in rev-vdW-DF2, 0.33 (37%) in r²SCAN+rVV10, 0.18 (21%) in optB88-vdW and 0.27 (30%) in RPBE. These are too few for a pass.", "A lower arrangement may exist. A fragment that is no step's reactant has seldom had such a start.", "Of 161 random states and tops on covered faces, a search twice as long from another seed found one lower by over 0.1 eV for 29 (18%), by 1.12 eV at most, and only a higher one for 25. It found one for 1 of the 2 that had none.", "In 14 random cases with no spin in the narrower cells, VASP's r²SCAN+rVV10 gave the saddles' heights over their two ends within 0.008 eV of this program's on average (1.0% of their mean size), and 0.04 eV at worst."], "outcome": "The top is a saddle that was converged on DFT's forces, with a negative curvature along its mode. DFT relaxations from its two sides gave the structures before and after it. Those could stop at 0.05 eV/Å, so either may be a shelf and no true minimum.", "top_above_the_reactants_eV": {"covered": {"rev-vdW-DF2": 0.54, "r²SCAN+rVV10": 0.83, "optB88-vdW": 0.49, "RPBE": 0.92, "range": "0.43 eV, 62% of their mean size (0.34 eV without RPBE)"}, "clean": {"rev-vdW-DF2": 0.16, "r²SCAN+rVV10": 0.1, "optB88-vdW": 0.23, "RPBE": 0.29}}, "top_above_the_free_molecule_eV": {"covered": {"rev-vdW-DF2": -0.33, "r²SCAN+rVV10": -0.16, "optB88-vdW": -0.48, "RPBE": 0.98, "range": "1.46 eV, 299% of their mean size (0.32 eV without RPBE)", "signs": "differ, but only by RPBE's"}, "clean": {"rev-vdW-DF2": -0.82, "r²SCAN+rVV10": -1.03, "optB88-vdW": -0.8, "RPBE": 0.08}}, "rise_of_the_top_from_the_clean_face_eV": {"rev-vdW-DF2": 0.49, "r²SCAN+rVV10": 0.87, "optB88-vdW": 0.32, "RPBE": 0.9, "range": "0.58 eV, 90% of their mean size (0.55 eV without RPBE)", "signs": "agree"}, "entrance": "PET-MAD pressed the molecule through the layer onto the slab and lifted it off in several ways, and DFT relaxed only the highest point of the lowest one or two, with the height of its centre held and springs that keep its bonds from stretching far, which can raise it. A point whose layer then moved by over 0.8 Å is passed over, so the easiest way in may be lower. It lay 3.7 Å from the slab, and at -0.05 eV against the free molecule in rev-vdW-DF2. So no clear barrier over the gas was seen, but the potential may hide one further in. The layer moved by up to 0.4 Å in that relaxation, so a point further in may lie higher.", "rates": {"about": "By transition-state theory, at kT/h over the highest in free energy of the top and the two sides, with no tunnelling, diffusion or count of equivalent paths. Where two fragments meet, a constant is per site, and is to be multiplied by both coverages. The adsorbate's atoms vibrate harmonically on a rigid slab, with imaginary modes and those under 50 cm⁻¹ raised to that, which understates the entropy of what is loosely bound. They leave out the layer's own vibrations and the entropy of its arrangements. The products apart have no energy here, so no rise to them is counted.", "°C": [200, 300, 400], "forward": {"rev-vdW-DF2_zero_point_change_to_the_top_eV": -0.02, "rev-vdW-DF2_prefactor_over_the_top_at_300_°C_per_s": "3.9e+11", "log10_rate_constant_per_s": {"rev-vdW-DF2": [6.0, 7.0, 7.7], "r²SCAN+rVV10": [2.9, 4.5, 5.5], "optB88-vdW": [6.6, 7.5, 8.1], "RPBE": [2.0, 3.7, 4.8], "range": [4.6, 3.8, 3.3], "range_without_RPBE": [3.7, 3.0, 2.6]}}, "from_the_gas": {"about": "Of an ideal gas that is trapped at every collision, and then either leaves or takes this step, on 15 sites a nm². It assumes a free way to where the path begins, which may be a ready hole in the layer, so the real chance may be orders of magnitude lower.", "collisions_per_site_and_s_at_10_Pa": [9500.0, 8600.0, 8000.0], "log10_chance_per_collision_if_the_way_in_is_free": {"rev-vdW-DF2": [-3.8, -4.3, -4.5], "r²SCAN+rVV10": [-5.7, -5.8, -5.8], "optB88-vdW": [-2.3, -3.0, -3.4], "RPBE": [-17.8, -15.8, -14.3], "range": [15.5, 12.8, 10.9], "range_without_RPBE": [3.4, 2.8, 2.4]}}}, "in_rev-vdW-DF2": {"apart": {"Al(CH3)3*": "C to 1 Al; Al to a spectator's Cl"}, "along_the_path": {"before": {"eV_against_the_top_on_the_structures_mesh": -0.03, "parting_Al1–C2_Å": 2.25, "bonded": "Al to 3 Al and 1 Cu; C to 1 Al (×2)"}, "top": {"eV_against_the_top_on_the_structures_mesh": 0.0, "parting_Al1–C2_Å": 2.62, "bonded": "Al to 3 Al and 1 Cu; C to 1 Al (×2)"}, "after": {"eV_against_the_top_on_the_structures_mesh": -0.07, "parting_Al1–C2_Å": 3.32, "bonded": "Al to 3 Al and 1 Cu; C to 1 Al (×2)"}}, "at_the_top": {"bonds_to_the_slab_Å": {"Al1–Cu(s)": [2.54], "Al1–Al(s)": [2.67, 2.78, 2.89], "C2–Al(s)": [2.02], "C6–Al(s)": [2.24]}, "own_bonds_Å": {"Al1–C6": 2.09, "Al1–C10": 1.96}, "bader_charge_e": -0.25, "bader_charges_e": {"Al1": 1.93, "C2": -0.84, "C6": -0.97, "C10": -0.73}, "work_function_eV": {"the_layer_alone": 5.16, "with_it": 5.26}, "wavenumbers_cm-1": "88i 78 124 141 155 165 178 192 200 231 252 290 439 458 547 569 631 641 655 669 672 1180 1188 1228 1358 1365 1370 1382 1388 1392 2886 2929 2931 2937 2992 3005 3008 3024 3042", "to_the_nearest_spectators_Å": ["H5–Cl(l) 2.66", "H9–Cl(l) 2.74", "H8–Cl(l) 2.80"], "structure_Å": "Al1 0.00 0.00 1.26; C2 -1.16 -2.26 1.89; H3 -1.21 -3.36 1.90; H4 -0.27 -2.04 2.50; H5 -2.07 -1.90 2.40; C6 -1.68 1.03 1.97; H7 -2.07 0.27 2.67; H8 -2.56 1.66 1.74; H9 -1.04 1.74 2.52; C10 1.28 -0.06 2.75; H11 1.99 -0.89 2.67; H12 1.85 0.87 2.82; H13 0.70 -0.18 3.68; Cu(s) 0.10 -0.30 -1.25; Al(s) 1.06 2.03 -0.50; Al(s) -2.10 0.72 -0.21; Al(s) -1.37 -2.00 -0.10; Cl(l) -4.61 -1.23 1.98; Cl(l) -0.85 4.43 2.00; Cl(l) -4.40 3.76 1.93"}}, "notes": ["Al(CH3)3* is bound differently on the clean face (Al to 2 Al; C to 1 Al), so the two faces' values are of unlike states."], "notes_on_the_results": {"doubts": ["Al(CH3)3*, with the layer, moves an atom of the slab by about 0.82 Å, so it doesn't simply lie on the face as that was cut.", "The top, with the layer, moves an atom of the slab by about 0.89 Å, so it doesn't simply lie on the face as that was cut."]}, "run_times": ["a search for a fragment's layers with the learned potential PET-MAD (108 atoms): 1,717 s on 16 vCPUs (AMD EPYC).", "anneals by molecular dynamics, and relaxations with a learned potential, and not DFT (96 atoms): 93 s on one shared H100.", "relaxations with a learned potential, and not DFT (96 atoms): 1 s on one shared H100.", "rev-vdW-DF2 relaxation of a slab in our DFT code, 5 runs (96 atoms): 121 to 266 s each on 16 vCPUs (AMD EPYC, Intel Xeon).", "rev-vdW-DF2 single point on a slab in our DFT code, with a search for lower electronic states, 4 runs (96 to 109 atoms): 125 to 860 s each on 16 vCPUs (AMD EPYC, Intel Xeon).", "a search for a fragment's poses with the learned potential PET-MAD (101 atoms): 683 s on 16 vCPUs (AMD EPYC).", "a search for a step's saddles with the learned potential PET-MAD, 2 runs (101 to 109 atoms): 573 to 2,219 s each on 16 vCPUs (AMD EPYC, Intel Xeon).", "a search for a fragment's poses among spectators with the learned potential PET-MAD (109 atoms): 1,219 s on 16 vCPUs (AMD EPYC).", "rev-vdW-DF2 search for a saddle and its ends in our DFT code, with the learned potential PET-MAD choosing the steps (109 atoms): 950 s on 16 vCPUs (AMD EPYC).", "r²SCAN+rVV10 single point on a slab in our DFT code, with a search for lower electronic states, 2 runs (96 to 109 atoms): 427 to 484 s each on 16 vCPUs (Intel Xeon).", "optB88-vdW single point on a slab in our DFT code, with a search for lower electronic states, 2 runs (96 to 109 atoms): 58 to 218 s each on 16 vCPUs (AMD EPYC, Intel Xeon).", "RPBE single point on a slab in our DFT code, with a search for lower electronic states, 2 runs (96 to 109 atoms): 29 to 60 s each on 16 vCPUs (AMD EPYC).", "rev-vdW-DF2 force constants of an adsorbate by finite differences in our DFT code, 3 runs (109 atoms): 891 to 2,212 s each on 16 vCPUs (Intel Xeon)."]}